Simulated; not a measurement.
{"film": "amorphous In–Ga–Zn oxide (In:Ga:Zn = 2:1:1)", "defect": "an oxygen vacancy", "method": "Plane-wave PAW DFT in VASP 6.6.1, with the potentials In_d, Ga_d_GW, Zn, O and H, at 450 eV, in a periodic amorphous cell of about 72 metal atoms, made self-consistent at the one k-point (¼, ¼, ¼). Each run begins with a rough one in PBEsol, which in a charged cell gives a BRMIX warning, as it starts from neutral atoms. Every run is a single point at a structure that r²SCAN relaxed in our DFT code, in a cell that a learned potential had quenched. A defect's structure is a minimum from a search about one site. It needn't be the lowest there, nor its charge the stable one. The cell has one defect for about 100 O, and a uniform background cancels any charge. Its O are matched to the perfect film's by the least movement, which also names any vacant site, and a distance from the defect is from the nearest of that site and its H. r²SCAN and LAK are meta-GGAs, and HSE06 is a screened hybrid. A quadrupole coupling, as NMR sees it, is C_Q = eQV_zz/h, where V_zz is the largest principal value in size of the electric field gradient at the nucleus, with the atoms at rest and no spin. η is that tensor's asymmetry, from 0 to 1, and near 1 the sign of C_Q means little. Q is 2.85783 for ²H, −25.58 for ¹⁷O, 772 for ¹¹⁵In, 107 for ⁷¹Ga and 122 for ⁶⁷Zn, in mb (Pyykkö, Mol. Phys. 116, 1328, 2018), the last good to 8%. The cores are frozen, so their polarisation is left out. The atoms described are any H, any hydroxyl's O, the nearest metal to any H on metal and, where electrons are trapped, the nearby metal or pair of metals whose spheres gain most s electrons in r²SCAN. Beside an H, those must also match the metals that hold the electrons in our DFT code. If that leaves no O or no metal, the most changed one is added, which is that within 4 Å whose 1s level the defect moves most, up or down. In, Ga and Zn count as bonded to O within 2.65, 2.35 and 2.5 Å, and to H within 2.45, 2.2 and 2.25, and H to O within 1.3.", "film's_making": "The film is modelled by 8 cubic, periodic and stoichiometric cells of 171 atoms, with no surface and no hydrogen of their own. A learned potential cooled each from a melt, at 10 K/ps from 1,900 to 700 K, at no pressure. r²SCAN relaxed the cells to zero pressure, though a cube keeps a shear stress of about 1 GPa, and aged them: it put a vacancy (neutral, and +2) or a proton at each O, or a hydride beside each metal atom, relaxed, undid that and relaxed again, and kept any form that was over 0.04 eV lower with no O–O or metal–metal bond. A wider search can still find lower ones. A sputtered or ALD film isn't made so, and its structure may differ.", "known_errors": "Against PySCF's r²SCAN with all electrons in 11 small molecules, the gradients at In, Ga and Zn were on average 10 to 12% too small with the usual potentials, and 2 to 4% with semicore ones, which free the next s and p shells. With either they were about 4% too small at O, and 3% too large at H. In four cells of amorphous InGaZnO₄, semicore potentials raised In's by 10%, Ga's by 9% and Zn's by 4%. No value here is corrected for that. In five defects' cells with the usual potentials, a cutoff of 600 eV or four k-points moved an element's in r²SCAN by under 1% on average. No larger cell was tried, and no second code has repeated a film.", "lab_check": "Against seven measured couplings of Zn, Ga and O in crystalline oxides and hydroxides, r²SCAN's median miss was 20%, which misses our bar of 15%, LAK's 20% and HSE06's 18%. r²SCAN's were 20 to 26% too small at three Ga, 43% at the one Zn, and up to 17% too large at three O. With semicore potentials, which we tried afterwards, its median miss was 18%. We found none at In or H, or in a film.", "series": "Quadrupole couplings: oxygen vacancies in amorphous In–Ga–Zn oxide (In:Ga:Zn = 2:1:1)", "cell": {"name": "cell 3, site 146, from a later search", "atoms_with_no_defect": "In36 Ga18 Zn18 O99", "side_Å": 13.0, "film's_density_g/cm³": 6.1}, "charge": "+2", "metals_about_the_vacant_site_in_the_perfect_film": "InGa2Zn", "atoms_within_4_Å_of_the_defect_or_described_below,_by_their_numbers_in_this_cell,_xyz_in_Å": "the vacant site: 0.00 0.00 0.00; O 102: 0.99 1.80 -0.32; Ga 44: 0.56 0.82 -1.85; Ga 46: 0.79 1.49 1.51; O 159: -1.02 1.32 1.79; O 78: 0.74 -1.10 -2.21; In 18: -2.57 0.51 0.60; O 128: 2.17 0.26 1.94; O 108: -2.72 -0.95 -0.91; O 76: -1.11 1.36 -2.48; Ga 36: 0.87 -2.68 -1.15; Zn 56: 1.87 -1.62 1.78; O 120: 2.31 -2.07 -0.11; O 152: -2.27 -1.38 1.80; Zn 67: -2.18 -2.49 0.14; O 144: -0.42 -3.31 -0.02; Zn 70: 3.33 -0.49 -0.46; O 151: 0.48 -2.47 2.75; O 83: 1.76 1.12 -3.20; Zn 62: -2.19 2.83 -1.52", "about_this_form": ["The film doesn't go back once this defect is undone, so its changes include a lasting rearrangement."], "nuclei": [{"nucleus": "¹⁷O of atom 108", "is": "the most changed O within 4 Å", "neighbours_(and_how_many_O_each_metal_has)": "Ga at 1.83 Å (4 O), Zn at 1.94 Å (4 O), In at 2.11 Å (5 O)", "from_the_defect_Å": 3.02, "in_the_perfect_film": "Ga at 1.82 Å (4 O), Zn at 1.91 Å (4 O), In at 2.18 Å (6 O)", "moved_from_there_Å": 0.15, "in_the_perfect_film_in_r²SCAN": {"C_Q_MHz": -3.55, "η": 0.96}, "C_Q_MHz": {"r²SCAN": 3.99, "LAK": 3.69, "HSE06": 4.18}, "η": {"r²SCAN": 0.93, "LAK": 0.96, "HSE06": 0.94}}, {"nucleus": "⁶⁷Zn of atom 70", "is": "the most changed metal within 4 Å", "neighbours": "O at 1.90, 1.92, 2.04 and 2.20 Å; nearest metal Zn at 2.90 Å", "from_the_defect_Å": 3.39, "in_the_perfect_film": "O at 1.94, 1.96, 1.98 and 2.05 Å; nearest metal Zn at 2.78 Å", "moved_from_there_Å": 0.87, "in_the_perfect_film_in_r²SCAN": {"C_Q_MHz": 22.1, "η": 0.5}, "C_Q_MHz": {"r²SCAN": -36.2, "LAK": -36.5, "HSE06": -38.2}, "η": {"r²SCAN": 0.33, "LAK": 0.34, "HSE06": 0.32}}], "other_atoms_within_4_Å": {"columns": "the atom (and its neighbours), its distance from the defect in Å, C_Q in MHz in the perfect film in r²SCAN, the same here in r²SCAN, LAK and HSE06, and η here in r²SCAN", "rows": ["O 102 (InGa2, was InGaZn) 2.08 -3.48 6.33 6.05 6.51 0.85", "Ga 44 (4 O) 2.10 26.5 16.0 16.1 16.6 0.57", "Ga 46 (4 O, was 5 O) 2.27 -18.6 26.1 26.1 27.0 0.23", "O 159 (In2Ga, was In2GaZn) 2.45 2.28 5.21 4.85 5.49 0.42", "O 78 (Ga3) 2.57 4.23 5.62 5.33 5.78 0.38", "In 18 (5 O, was 6 O) 2.69 197 266 262 283 0.51", "O 128 (InGaZn, was InGaZn2) 2.92 3.04 2.47 2.35 2.60 0.82", "O 76 (GaZn3) 3.04 3.71 3.16 3.01 3.25 0.69", "Ga 36 (4 O) 3.04 17.9 21.0 20.8 21.7 0.35", "Zn 56 (4 O, was 5 O) 3.05 -23.7 28.5 29.0 29.0 0.42", "O 120 (InGaZn2) 3.10 3.85 -3.11 -2.95 -3.20 0.12", "O 152 (In3Zn) 3.20 4.27 4.77 4.40 5.01 0.20", "Zn 67 (4 O) 3.31 -17.2 -15.8 -16.0 -16.5 0.99", "O 144 (GaZn2, was GaZn3) 3.34 4.35 5.49 5.12 5.65 0.44", "O 151 (InGaZn) 3.73 4.45 4.86 4.51 5.09 0.48", "O 83 (In2Ga, was In2Ga2) 3.82 -3.75 2.90 2.70 3.04 0.83", "Zn 62 (4 O) 3.89 27.0 20.8 21.0 21.3 0.58"]}, "run_times": ["r²SCAN ground state, with core levels and field gradients, in VASP, 2 runs (170 to 171 atoms): 623 to 788 s each on 16 vCPUs (Intel Xeon).", "LAK ground state, with core levels and field gradients, in VASP (170 atoms): 1,068 s on 16 vCPUs (AMD EPYC).", "HSE06 ground state, with core levels and field gradients, in VASP (170 atoms): 3,693 s on 16 vCPUs (AMD EPYC)."]}